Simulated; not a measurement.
{"formula": "RbUSbO6", "space_group": "Imma", "property": "Bader charges", "method": {"name": "r²SCAN, with Bader's analysis of the density", "program": "our DFT code", "known_error": "In our tests on over 100 crystals, our DFT code's and VASP's mean charges of an element differed by 0.01 e in the median, and by about 0.3 e at most, in perchlorates, where our DFT code's match a calculation with all the electrons."}, "notes": ["Sites are numbered by element in the order of the structure's list, and are given only where an element's atoms differ by 0.05 e or more.", "A Bader charge is not an oxidation state: in a salt it's usually smaller, and in an alloy it also counts how the atoms share the space.", "Our own script averages the atoms' charges, and gives any maximum of the density on a bond between two like atoms of a non-metal or metalloid to those atoms.", "The values leave out spin–orbit coupling.", "The remaining notes are on the crystal's structure and ground state.", "Where empty 5f levels set the gap, that in r²SCAN can be far narrower than a hybrid functional's, and we haven't tested it against measurement.", "With spin–orbit coupling a gap in r²SCAN is usually too narrow, so it needn't be nearer the real one than the gap without."], "values": {"mean_charges_e": {"Rb": 0.92, "U": 3.05, "Sb": 3.12, "O": -1.18}, "charges_of_unlike_sites_e": {"O1": -1.29, "O2": -1.11, "O3": -1.17}, "mean_basin_volumes_Å3": {"Rb": 30.9, "U": 14.2, "Sb": 8.9, "O": 16.4}}, "structure": {"cell": {"a": 7.314, "b": 7.882, "c": 10.749}, "sites": [["Rb", "4e", 0, 0.25, 0.5946], ["U", "4a", 0, 0, 0], ["Sb", "4c", 0.25, 0.25, 0.25], ["O", "4e", 0, 0.25, 0.3149], ["O", "4e", 0, 0.25, 0.9299], ["O", "16j", 0.1982, 0.0705, 0.1248]], "relaxed_in": "r²SCAN", "starting_structure": "a calculated one from the Alexandria database"}, "ground_state": {"method": "r²SCAN", "program": "our DFT code", "energy_above_hull_meV_per_atom": 0, "magnetic_order": "none"}, "run_times": {"this_property": ["Our DFT code, r²SCAN single point with Bader charges (18 atoms, 5×5×5 k-mesh): 44 s on 4 vCPUs (Intel Xeon)."]}}